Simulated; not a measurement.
{"formula": "ZrCo6Al5", "space_group": "Cmmm", "property": "magnetic ground state among collinear orders", "method": {"name": "r²SCAN", "program": "dft", "known_error": "On metals of V to Ni other than oxides and halides in our tests, it told rightly whether a magnet has a net moment or is an antiferromagnet in 82 of 96, made strong magnets' net moments 14% too large on average, and gave moments to 13 of 22 that have no magnetic order. Its competing phases and elements may have used any of our builds. Put on one zero, their energies agreed within 0.13 meV per atom in nine of ten, but about one magnetic run in fifty ended in another state."}, "notes": ["The moments are spins alone, and a site's is that within a sphere whose radius is about 0.4 of its atom's shortest bond.", "A label such as Co1 counts that element's sites, in the structure's order.", "r²SCAN puts the magnetic metals Cr, Fe and Co too low in energy beside many of their compounds, so one that has been made can seem unstable, most of all where that element is among its competing phases.", "Plain r²SCAN's moments in the antiferromagnetic metals that we tested were about right where the measured ones are large, but 1 to 2 μB too high where those are about 2 μB or less. Plain r²SCAN also gives moments, small or large, to many metals that have no magnetic order."], "caution": "Some of these results are doubtful; see the notes after them.", "values": {"magnetic_order": "antiferromagnetic", "kind_of_order_is_decided_in_this_method": true, "net_moment_μB_per_formula_unit": 0.0, "site_moments_μB": {"Co1": [0.81, -0.81], "Co2": [0.82, -0.82]}, "list_of_orders": [{"order": "the ground state's order (spins opposed in all of the Co1–Co1 pairs at 2.76 Å, all of the Co2–Co2 pairs at 2.81 Å, none at 2.84 Å and all at 2.99 Å)", "energy_meV_per_magnetic_atom": -27}, {"order": "spins opposed in none of the Co1–Co1 pairs at 2.76 Å, none of the Co2–Co2 pairs at 2.81 Å, half at 2.84 Å and none at 2.99 Å", "energy_meV_per_magnetic_atom": -19.8}, {"order": "spins opposed in all of the Co1–Co1 pairs at 2.76 Å, all of the Co2–Co2 pairs at 2.81 Å, none at 2.84 Å and none at 2.99 Å", "energy_meV_per_magnetic_atom": -9.3}, {"order": "parallel spins (0.5 μB on Co)", "energy_meV_per_magnetic_atom": 0}]}, "structure": {"cell": {"a": 4.139, "b": 12.425, "c": 5.738}, "sites": [["Zr", "2a", 0, 0, 0], ["Co", "4l", 0, 0.5, 0.2625], ["Co", "8n", 0, 0.1697, 0.2578], ["Al", "2d", 0, 0, 0.5], ["Al", "4i", 0, 0.3295, 0], ["Al", "4j", 0, 0.3343, 0.5]], "relaxed_in": "r²SCAN", "starting_structure": "a calculated one from the Alexandria database"}, "ground_state": {"method": "r²SCAN", "program": "dft", "energy_above_hull_meV_per_atom": 54}, "notes_on_the_results": {"notes": ["By their coarse meshes of k-points, the list's energies can be several meV off.", "Spins are opposed in all of the Co1–Co1 pairs at 2.73 Å and in all of the Co2–Co2 pairs at 2.78 Å. The spins form alternating (001) layers, 2.8 to 3.0 Å apart.", "This is the lowest state found from 35 collinear starts. The list's distances and energies, per Co, are from rougher runs with fewer k-points, on the structure relaxed from parallel spins. With the two compared states relaxed and with the full k-points, this state lies 32 meV per Co below parallel spins. The list leaves out further states, from −2.4 up."]}}